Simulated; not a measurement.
{"formula": "CaWO4", "space_group": "P2/c", "property": "band gap under pressure", "method": {"name": "r²SCAN, from cells of slightly less and more volume with the shape and atoms relaxed, at 0 K", "program": "dft", "known_error": "In our tests of r²SCAN on nine mostly stiff crystals without moments, the gap's dE/d ln V was on average 1.0 eV from the measured one and its dE/dP 7 meV per GPa, though a soft crystal's error per GPa can be many times that."}, "notes": ["The slopes leave out spin–orbit coupling, which can change them.", "The remaining notes are on the crystal's structure and ground state.", "In a wide-gap oxide of Ti, V, Nb, Ta, Mo or W, the gap in r²SCAN is typically 0 to 15% below the measured edge of absorption, by our tests."], "caution": "The crystal's structure or ground state is in some doubt; see the notes after the results.", "values": {"gap_slope_with_pressure_meV_per_GPa": -48.2, "gap_slope_with_log_volume_eV": 3.04, "least_direct_gap_slope_with_log_volume_eV": 2.15, "hydrostatic_bulk_modulus_GPa": 63.2}, "measured": ["Measured on CaWO4 (I41/a): bulk modulus 78 GPa.", "Measured on CaWO4 (scheelite, I41/a): bulk modulus 76.5 GPa (single crystal, 298 K, adiabatic).", "Measured on CaWO4 (scheelite, I41/a): pressure slope of the gap -2.1 meV/GPa (direct gap)."], "structure": {"cell": {"a": 5.161, "b": 5.713, "c": 5.189, "beta": 94.28}, "sites": [["Ca", "2e", 0, 0.2209, 0.25], ["W", "2f", 0.5, 0.6844, 0.25], ["O", "4g", 0.2647, 0.1157, 0.6121], ["O", "4g", 0.2901, 0.4169, 0.0164]], "relaxed_in": "r²SCAN", "starting_structure": "a guess, made by putting other elements into another crystal's structure, and relaxing or resizing it with learned potentials"}, "ground_state": {"method": "r²SCAN", "program": "dft", "energy_above_hull_meV_per_atom": 33, "band_gap_eV": 3.86, "band_gap_with_spin_orbit_eV": 3.84, "magnetic_order": "none"}, "notes_on_the_results": {"notes": ["With 0.5% less and more volume (steps of 0.005 in ln V), and the shape and atoms relaxed, the pressure changes by +0.319 and −0.313 GPa, which is a bulk modulus of 63.2 GPa. Each 1% of volume changes a by 0.19%, b by 0.89% and c by −0.14%, and the angles too.", "The r²SCAN gap changes by −15.1 meV when squeezed and by +15.3 meV when stretched, so dE/d ln V is 3.04 eV and dE/dP is −48.2 meV per GPa.", "The least direct gap changes by −10.9 meV when squeezed and by +10.6 meV when stretched, so its dE/d ln V is 2.15 eV and its dE/dP is −34.1 meV per GPa.", "The usual steps of 2%, with a looser tolerance on the forces, were set aside, since their modulus differed from that of a first calculation of the elastic constants. The cause may be numerical, but these results may also hold only for small changes of volume.", "The three cells that give the values were all relaxed in the DFT code. The run times, inputs and messages also cover those of the larger steps.", "The remaining notes are on the crystal's structure and ground state.", "The crystal lies 33 meV per atom above another structure of this formula, a measured one (COD 9009627) in space group I4_1/a."]}, "run_times": {"this_property": ["r²SCAN relaxation in a fixed cell, 9 runs (12 atoms, 240 k-points): from 9 s (1 step) to 20 s (7 steps) on 16 vCPUs (AMD EPYC), summing to 2.3 min.", "r²SCAN relaxation in a fixed cell, 5 runs (12 atoms, 240 k-points): from 47 s (5 steps) to 70 s (7 steps) on 4 vCPUs (Intel Xeon), summing to 4.7 min.", "r²SCAN single point with band energies, 6 runs (12 atoms, 60 k-points): from 16 s to 35 s (both of those: bands at 83 k-points) on 4 vCPUs, summing to 2.5 min.", "Together these used 65 vCPU-minutes."]}}